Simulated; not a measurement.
{"formula": "NaMo6Cl13", "space_group": "P-1", "property": "magnetic ground state among collinear orders", "method": {"name": "r²SCAN+U+rVV10 (U = 2.7 eV on Mo)", "program": "dft", "known_error": "On oxides and halides with a U in our tests, it told rightly whether a magnet has a net moment or is an antiferromagnet in 158 of 184, missed measured ordered moments by 0.3 μB on average, and gave an order to 10 of 11 that really have none. Its competing phases and elements may have used any of our builds. Put on one zero, their energies agreed within 0.13 meV per atom in nine of ten, but about one magnetic run in fifty ended in another state."}, "notes": ["In our tests on five chlorides and bromides, the gap in r²SCAN with a U was up to 1.5 eV too narrow."], "caution": "Some of these results are doubtful; see the notes after them.", "values": {"magnetic_order": "none", "kind_of_order_is_decided_in_this_method": true, "net_moment_μB_per_formula_unit": 0.0}, "structure": {"cell": {"a": 8.853, "b": 8.976, "c": 13.871, "alpha": 96.46, "beta": 101.19, "gamma": 115.51}, "sites": [["Na", "2i", -0.007, 0.2386, 0.2761], ["Mo", "2i", 0.2935, 0.9913, 0.4361], ["Mo", "2i", 0.3081, 0.3789, 0.043], ["Mo", "2i", 0.3642, 0.5443, 0.9008], ["Mo", "2i", 0.3961, 0.7677, 0.4745], ["Mo", "2i", 0.4429, 0.0072, 0.6202], ["Mo", "2i", 0.4543, 0.3065, 0.913], ["Cl", "2i", 0.024, -0.0128, 0.3573], ["Cl", "2i", 0.0517, 0.2119, 0.0955], ["Cl", "2i", 0.1428, 0.2416, 0.8664], ["Cl", "2i", 0.1465, 0.7722, 0.5296], ["Cl", "2i", 0.1817, 0.5816, 0.7611], ["Cl", "2i", 0.2311, 0.616, 0.0306], ["Cl", "2i", 0.2614, 0.4626, 0.4348], ["Cl", "2i", 0.2561, 0.7631, 0.2978], ["Cl", "2i", 0.3444, 0.2158, 0.5759], ["Cl", "2i", 0.3765, 0.0316, 0.7916], ["Cl", "2i", 0.4036, 0.1542, 0.0525], ["Cl", "2i", 0.4576, 0.2072, 0.3465], ["Cl", "2i", 0.484, 0.5244, 0.218]], "relaxed_in": "r²SCAN+U+rVV10 (U = 2.7 eV on Mo)", "starting_structure": "a calculated one from the Materials Project"}, "ground_state": {"method": "r²SCAN+U+rVV10", "program": "dft", "energy_above_hull_meV_per_atom": 287}, "notes_on_the_results": {"notes": ["The lowest calculated mixture of competing phases rests on the fitted energy of Mo, with which that metal's compounds are usually off by 0.1 eV for each of its atoms, and seldom by over 0.3. Alloys and other metal-rich compounds of Mo are left out in r²SCAN+U+rVV10, and one of them might lower the mixture.", "No moments survive from a start with parallel spins.", "A U works against bonds between atoms of Mo or W, and favours moments in their place. In our tests on real crystals that kept such bonds, the U raised the energies above the hull of four oxides of the type A₂Mo₃O₈ by 90 to 125 meV per atom, but those of two other oxides by under 40. There are such bonds in this crystal, whose energy above the hull may therefore be much too high, unless the competing phases have them too."]}}